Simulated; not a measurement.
{"material": "Ti₂N on AlN(10-10)", "family": "contacts to nitride semiconductors", "design": {"semiconductor": "AlN", "face": "(10-10)", "contact": "Ti2N"}, "name": "Ti₂N on AlN(10-10)", "semiconductor": "AlN", "semiconductor_face": "(10-10)", "contact": "Ti2N", "contact_structure": "relaxed from COD 1100031", "contact_space_group": "P4_2/mnm", "spin": "none, so any magnetic order is left out", "terminating_element": null, "segregated_element": null, "method": "Periodic cells of alternating semiconductor and contact, each with two interfaces and its own orientation of the contact, which takes the strain. The learned potential PET-MAD chose each cell's endings and arrangement. Our DFT code then relaxed all but the semiconductor's middle in r²SCAN (PAW, 480 eV). A barrier joins r²SCAN's Fermi level to the bulk's HSE06 band edges through the electrostatic potential in that middle, with spin–orbit coupling in the valence edge. It and the interface energy are means of the cell's two interfaces. The interface energy is against the bulk semiconductor and the strained contact, whose strain energy is the learned potential's, at the chemical potentials given, which are in the middle of any range that is left free, and against the pure element for any added atoms. That with no reservoir has each cell at the potentials that favour it least, of those that the two crystals allow. A relaxation has settled once its forces are under 0.12 eV/Å and the next step promises under 0.03 eV, or once they are under 0.35 eV/Å and two steps have gained under 0.03 eV.", "check_against_measurements": {"summary": "This method failed its comparison with measurements on such contacts. Against published electron barriers of 13 contacts on GaN and AlN, it was 1.16 eV off (root mean square), though studies of n-type and p-type layers differ by more than that among themselves. Within one study, the difference between two contacts was 1.00 eV off, which is worse than the 0.42 eV of predicting none. AlGaN₂, BN, most compounds and interface energies are unchecked. That comparison came before the search was made to favour stoichiometric faces, and a rerun of most of its cases was still worse than predicting none. The calculated gaps of GaN and AlN are 3.15 and 5.61 eV, against a measured 3.43 (Liu et al., MRS Proceedings) and 6.02 (Physical Review B 82, 075208, 2010). So these values are this method's, and aren't known to be a real contact's.", "properties": {}}, "notes": ["with one cell, the barrier is that of the arrangement found, and another search could give a different one", "every interface is clean and at 0 K; the search lets the outer 3 to 4 Å of each crystal mix, which for a reactive metal can take up most or all of the contact, as that may be only 11 Å thick", "the search is short and can miss the lowest arrangement, and the barriers have no image lowering or band bending", "the k-mesh is shifted to leave out the zone's centre, so states at a band's very edge aren't sampled; a negative barrier means that the Fermi level lies in the band, and its size is rough", "VASP supplied the band edges' small steps from the k-mesh to the true extrema, and the spin–orbit shift"], "electron_barrier_eV": 2.63, "hole_barrier_eV": 2.97, "hse06_band_gap_eV": 5.61, "interface_energy_J_per_m2": 1.37, "interface_energy_with_no_reservoir_J_per_m2": 2.64, "values_are": "means over the cells", "cells_without_a_result": 0, "barrier_standard_error_eV": 0.27, "barrier_standard_error_is": "from the 0.27 eV by which such a contact's cells usually scatter", "chemical_potentials_against_the_elements_eV": {"Al": -1.63, "N": -1.63, "Ti": -1.39}, "cells": [{"contact_face": "(100)", "contact_strains_percent": [2.8, 0.8], "area_angstrom2": 30.9, "formula": "Al36N49Ti20", "electron_barrier_eV": 2.63, "hole_barrier_eV": 2.97, "interface_energy_J_per_m2": 1.37, "rough_electron_barriers_at_the_semiconductors_upper_and_lower_faces_from_the_field_in_its_middle_eV": [2.45, 2.82], "k_mesh": [6, 6, 1], "largest_force_eV_per_angstrom": 0.059, "relaxation_settled": true, "thickest_mixed_layer_angstrom": 0.0, "contact_atoms": 31, "contact_atoms_over_3.6_angstrom_from_the_semiconductors": 16, "structure_from_the_learned_potential": {"lattice_angstrom": [[3.106, 4.974, 0.0], [-3.106, 4.974, 0.0], [-1.549, 1.441, 36.964]], "species": ["N", "N", "N", "Ti", "Ti", "Ti", "Ti", "N", "N", "N", "N", "Al", "Al", "Al", "Al", "N", "N", "N", "N", "Al", "Al", "Al", "Al", "N", "N", "Al", "N", "Al", "N", "Al", "N", "Al", "N", "Al", "N", "Al", "N", "Al", "N", "Al", "N", "Al", "N", "Al", "N", "Al", "N", "Al", "N", "Al", "N", "Al", "N", "Al", "N", "Al", "N", "Al", "N", "Al", "N", "Al", "N", "Al", "N", "Al", "Al", "N", "N", "Al", "Al", "N", "N", "N", "N", "Al", "Al", "Al", "Al", "N", "N", "N", "N", "Ti", "Ti", "Ti", "Ti", "N", "N", "Ti", "Ti", "Ti", "Ti", "N", "N", "Ti", "Ti", "Ti", "Ti", "N", "N", "Ti", "Ti", "Ti", "Ti"], "cartesian_positions_angstrom": [[0.004, 6.859, -15.02], [-0.013, 1.884, -15.022], [1.545, 4.296, -14.905], [-1.558, 5.788, -13.961], [1.547, 5.877, -13.918], [0.141, 3.371, -13.399], [-0.15, 8.345, -13.4], [0.03, 0.321, -12.859], [-0.038, 5.296, -12.858], [0.0, 3.083, -11.31], [-0.004, 8.056, -11.309], [0.007, 9.939, -11.065], [-0.01, 4.967, -11.064], [-1.555, 7.466, -10.385], [1.551, 7.471, -10.385], [1.552, 5.581, -10.262], [-1.555, 5.58, -10.245], [1.552, 3.084, -8.57], [-1.554, 3.082, -8.57], [1.552, 4.98, -8.472], [-1.554, 4.979, -8.464], [-0.001, 7.472, -7.64], [-0.001, 2.499, -7.64], [0.0, 5.573, -7.605], [-0.003, 0.599, -7.605], [0.001, 4.985, -5.812], [0.0, 3.087, -5.846], [-0.0, 0.012, -5.812], [-0.0, 8.061, -5.846], [-1.553, 2.501, -4.931], [1.553, 5.576, -4.931], [1.553, 2.501, -4.931], [-1.553, 5.576, -4.931], [1.553, 4.988, -3.138], [1.553, 3.089, -3.138], [-1.553, 4.988, -3.138], [-1.553, 3.089, -3.138], [0.0, 2.501, -2.242], [0.0, 0.602, -2.242], [0.0, 7.475, -2.242], [0.0, 5.576, -2.242], [0.0, 0.014, -0.448], [0.0, 8.062, -0.448], [0.0, 4.988, -0.448], [0.0, 3.089, -0.448], [1.553, 2.501, 0.448], [-1.553, 5.576, 0.448], [-1.553, 2.501, 0.448], [1.553, 5.576, 0.448], [-1.553, 4.988, 2.242], [-1.553, 3.089, 2.242], [1.553, 4.988, 2.242], [1.553, 3.089, 2.242], [0.0, 7.475, 3.138], [0.0, 5.576, 3.138], [0.0, 2.501, 3.138], [0.0, 0.602, 3.138], [0.0, 4.988, 4.931], [0.0, 3.089, 4.931], [0.0, 0.014, 4.931], [0.0, 8.062, 4.931], [-1.553, 2.499, 5.813], [1.553, 5.575, 5.845], [1.553, 2.499, 5.813], [-1.553, 5.575, 5.845], [-1.552, 4.985, 7.634], [1.554, 4.985, 7.634], [-1.552, 3.087, 7.61], [1.554, 3.087, 7.61], [0.002, 7.469, 8.476], [0.001, 2.495, 8.476], [0.001, 0.599, 8.562], [0.001, 5.572, 8.562], [0.002, 8.069, 10.266], [0.003, 3.095, 10.266], [0.002, 9.963, 10.362], [0.002, 4.99, 10.362], [-1.55, 7.475, 11.105], [1.556, 7.475, 11.105], [-1.551, 5.59, 11.305], [1.555, 5.59, 11.305], [-1.551, 3.172, 12.835], [1.555, 3.172, 12.835], [-1.551, 5.086, 13.344], [1.553, 5.085, 13.344], [0.003, 2.637, 13.841], [0.003, 7.611, 13.842], [0.002, 0.785, 14.658], [0.002, 5.76, 14.658], [1.554, 6.585, 15.923], [-1.552, 6.585, 15.923], [0.001, 9.114, 16.01], [0.001, 4.14, 16.008], [-1.548, 3.275, 17.149], [1.548, 3.275, 17.149], [0.0, 7.379, 18.254], [0.001, 2.391, 18.26], [-1.57, 4.88, 18.432], [1.57, 4.879, 18.432], [0.001, 0.808, 19.556], [0.0, 5.738, 19.444], [1.491, 6.624, 20.664], [-1.492, 6.626, 20.665], [-0.0, 9.184, 20.897], [0.0, 4.15, 20.86]]}, "structure_relaxed_in_r2scan": {"lattice_angstrom": [[3.106, 4.974, 0.0], [-3.106, 4.974, 0.0], [-1.552, 1.461, 37.068]], "species": ["N", "N", "N", "Ti", "Ti", "Ti", "Ti", "N", "N", "N", "N", "Al", "Al", "Al", "Al", "N", "N", "N", "N", "Al", "Al", "Al", "Al", "N", "N", "Al", "N", "Al", "N", "Al", "N", "Al", "N", "Al", "N", "Al", "N", "Al", "N", "Al", "N", "Al", "N", "Al", "N", "Al", "N", "Al", "N", "Al", "N", "Al", "N", "Al", "N", "Al", "N", "Al", "N", "Al", "N", "Al", "N", "Al", "N", "Al", "Al", "N", "N", "Al", "Al", "N", "N", "N", "N", "Al", "Al", "Al", "Al", "N", "N", "N", "N", "Ti", "Ti", "Ti", "Ti", "N", "N", "Ti", "Ti", "Ti", "Ti", "N", "N", "Ti", "Ti", "Ti", "Ti", "N", "N", "Ti", "Ti", "Ti", "Ti"], "cartesian_positions_angstrom": [[0.012, 6.892, -15.011], [-0.013, 1.918, -15.012], [1.553, 4.321, -14.901], [-1.553, 5.756, -13.975], [1.552, 5.9, -13.927], [0.164, 3.359, -13.413], [-0.165, 8.333, -13.414], [0.017, 0.332, -12.869], [-0.018, 5.304, -12.869], [0.006, 3.091, -11.296], [-0.006, 8.064, -11.296], [0.006, 9.942, -11.076], [-0.006, 4.968, -11.076], [-1.553, 7.469, -10.396], [1.553, 7.477, -10.402], [1.553, 5.589, -10.258], [-1.553, 5.584, -10.248], [1.553, 3.09, -8.558], [-1.553, 3.088, -8.56], [1.553, 4.987, -8.484], [-1.553, 4.984, -8.478], [-0.0, 7.476, -7.647], [0.0, 2.502, -7.648], [0.0, 5.576, -7.601], [-0.001, 0.603, -7.601], [0.0, 4.986, -5.82], [-0.0, 3.087, -5.838], [-0.0, 0.012, -5.82], [0.0, 8.06, -5.838], [-1.553, 2.501, -4.931], [1.553, 5.576, -4.931], [1.553, 2.501, -4.931], [-1.553, 5.576, -4.931], [1.553, 4.988, -3.138], [1.553, 3.089, -3.138], [-1.553, 4.988, -3.138], [-1.553, 3.089, -3.138], [0.0, 2.501, -2.242], [0.0, 0.602, -2.242], [0.0, 7.475, -2.242], [0.0, 5.576, -2.242], [0.0, 0.014, -0.448], [0.0, 8.062, -0.448], [0.0, 4.988, -0.448], [0.0, 3.089, -0.448], [1.553, 2.501, 0.448], [-1.553, 5.576, 0.448], [-1.553, 2.501, 0.448], [1.553, 5.576, 0.448], [-1.553, 4.988, 2.242], [-1.553, 3.089, 2.242], [1.553, 4.988, 2.242], [1.553, 3.089, 2.242], [0.0, 7.475, 3.138], [0.0, 5.576, 3.138], [0.0, 2.501, 3.138], [0.0, 0.602, 3.138], [0.0, 4.988, 4.931], [0.0, 3.089, 4.931], [0.0, 0.014, 4.931], [0.0, 8.062, 4.931], [-1.553, 2.5, 5.821], [1.553, 5.574, 5.839], [1.553, 2.5, 5.821], [-1.553, 5.574, 5.839], [-1.553, 4.986, 7.642], [1.553, 4.986, 7.642], [-1.553, 3.087, 7.608], [1.553, 3.087, 7.608], [0.0, 7.471, 8.492], [0.0, 2.497, 8.491], [0.0, 0.598, 8.556], [0.0, 5.572, 8.555], [0.0, 8.067, 10.266], [0.0, 3.094, 10.266], [0.0, 9.961, 10.38], [0.0, 4.987, 10.379], [-1.553, 7.471, 11.126], [1.554, 7.471, 11.126], [-1.552, 5.591, 11.298], [1.553, 5.591, 11.298], [-1.551, 3.166, 12.853], [1.551, 3.166, 12.853], [-1.557, 5.142, 13.358], [1.558, 5.142, 13.358], [0.0, 2.695, 13.873], [0.0, 7.67, 13.869], [0.0, 0.873, 14.739], [0.0, 5.845, 14.729], [1.55, 6.638, 15.946], [-1.55, 6.638, 15.946], [0.0, 9.191, 16.139], [0.0, 4.222, 16.142], [-1.551, 3.286, 17.224], [1.552, 3.286, 17.224], [0.0, 7.338, 18.298], [0.0, 2.372, 18.313], [-1.569, 4.839, 18.601], [1.57, 4.839, 18.601], [0.0, 0.846, 19.664], [0.0, 5.762, 19.552], [1.488, 6.725, 20.735], [-1.487, 6.725, 20.735], [0.0, 9.34, 21.133], [0.0, 4.201, 20.988]]}}], "notes_on_the_results": {"notes": ["the search could add or remove atoms at the chemical potentials given, as if from a reservoir, and the interface energy includes what that gained; had the two crystals been their only source, with pure elements left over, the same cells would give 2.64 J/m², or less if those elements reacted in turn"]}, "run_times": ["structure search with the learned potential PET-MAD, 2 runs (105 to 164 atoms): 704 to 803 s each on 16 vCPUs (AMD EPYC).", "r²SCAN relaxation in our DFT code (105 atoms): 194 s on 16 vCPUs (AMD EPYC).", "r²SCAN single point in our DFT code (105 atoms): 266 s on 16 vCPUs (AMD EPYC)."]}